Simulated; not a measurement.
{"formula": "Ca4Al6WO16", "space_group": "I-4", "property": "relaxed structure and formation energy", "method": {"name": "r²SCAN", "program": "dft", "known_error": "On oxides and halides in our tests, it missed measured formation enthalpies by 0.07 eV per atom and volumes by 1% on average. Its competing phases and elements may have used one too. Put on one zero, their energies agreed within 0.13 meV per atom in nine of ten, but about one magnetic run in fifty ended in another state."}, "notes": ["A learned potential took the relaxation's first steps, and DFT finished it. No distortion of lower symmetry was looked for, except any that an order of spins or orbitals brings, so the crystal may be unstable against one.", "The values with spin–orbit coupling rest on a further run, with no atom moved. All the others leave it out.", "The hull is built from a list of measured and predicted phases of these elements, in the same method. Most of those were relaxed by a learned potential and then loosely by DFT, which in a few left the potential's cell as it was.", "In our tests the cohesive energies of 22 transition metals missed by 0.4 eV per atom on average, and a compound carries its elements' errors in proportion.", "A label such as Al1 counts that element's sites, in the structure's order.", "The formation energy is relative to fcc Ca, fcc Al, bcc W and O₂ molecules.", "The relaxed crystal is itself among the listed phases, one from the Materials Project.", "In a wide-gap oxide of Ti, V, Nb, Ta, Mo or W, the gap in r²SCAN is typically 0 to 15% below the measured edge of absorption, by our tests."], "structure": {"cell": {"a": 9.249, "c": 9.456}, "sites": [["Ca", "8g", 0.2137, 0.2494, 0.0164], ["Al", "2a", 0, 0, 0], ["Al", "2b", 0, 0, 0.5], ["Al", "8g", 0.0158, 0.2476, 0.7437], ["W", "2c", 0, 0.5, 0.25], ["O", "8g", 0.0153, 0.8434, 0.9024], ["O", "8g", 0.0209, 0.3448, 0.1412], ["O", "8g", 0.0688, 0.1496, 0.5942], ["O", "8g", 0.1484, 0.667, 0.7081]], "relaxed_in": "r²SCAN", "before_relaxation": {"source": "a calculated one from the Alexandria database", "space_group": "I-4", "cell": {"a": 9.348, "c": 9.56}, "sites": [["Ca", "8g", 0.2146, 0.2497, 0.0155], ["Al", "2a", 0, 0, 0], ["Al", "2b", 0, 0, 0.5], ["Al", "8g", 0.0148, 0.2479, 0.744], ["W", "2c", 0, 0.5, 0.25], ["O", "8g", 0.0165, 0.8433, 0.9025], ["O", "8g", 0.0257, 0.3441, 0.1402], ["O", "8g", 0.0667, 0.1508, 0.5935], ["O", "8g", 0.149, 0.6663, 0.7081]]}}, "values": {"formation_energy_eV_per_atom": -3.191, "energy_above_hull_meV_per_atom": 35, "cohesive_energy_eV_per_atom": 6.28, "band_gap_eV": 4.62, "gap_is_direct": true, "least_direct_gap_eV": 4.62, "density_g_per_cm3": 3.13, "volume_Å3_per_atom": 14.98, "magnetic_order": "none", "formation_energy_with_spin_orbit_eV_per_atom": -3.189, "band_gap_with_spin_orbit_eV": 4.62, "least_direct_gap_with_spin_orbit_eV": 4.62, "dimensions_of_bonding": 3, "is_polar": false, "nearest_neighbours_Å": {"Al–O": 1.72, "W–O": 1.78, "Ca–O": 2.31}, "neighbours": {"Ca": "7 O (5 at 2.31 to 2.53 and 2 at 2.98 to 3.15 Å) and 2 Al at 3.04 and 3.16 Å [1 more O at 3.38 Å]", "Al1": "4 O at 1.72 Å [AlO₄ tetrahedron, angles 107 to 115°]", "Al2 and Al3": "4 O at 1.74 to 1.76 Å [AlO₄ tetrahedron, angles 100 to 120°]", "W": "4 O at 1.78 Å [WO₄ tetrahedron]", "O1": "2 Al at 1.72 and 1.74 Å (148° apart) and 2 Ca at 2.36 and 2.53 Å", "O2": "1 W at 1.78 Å and 2 Ca at 2.31 and 3.15 Å", "O3": "2 Al at 1.75 and 1.76 Å (135° apart) and 1 Ca at 2.34 Å", "O4": "2 Al at 1.74 and 1.76 Å (142° apart) and 2 Ca at 2.36 and 2.98 Å"}, "shortest_distances_of_other_pairs_Å": {"Al–Al": 3.25, "Ca–W": 3.76}, "lowest_mixture_of_other_formulas": [{"formula": "CaAl2O4", "space_group": "P2_1/m", "share_of_atoms": 0.778, "formation_energy_eV_per_atom": -3.327, "structure_is_from": "the Materials Project"}, {"formula": "CaWO4", "space_group": "I4_1/a", "share_of_atoms": 0.222, "formation_energy_eV_per_atom": -2.876, "structure_is_from": "the Materials Project"}], "energy_above_that_mixture_meV_per_atom": 35}, "measured": ["Measured on Ca4Al6WO16 (I-43m): volume 14.85 Å³/atom (diffraction)."], "notes_on_the_results": {"notes": ["Through its 7 O, Ca shares edges with 2 Ca and 4 Al, and corners with 2 Ca, 2 Al and 2 W. Through its 4 O, Al1 shares edges with 4 Ca, and corners with 4 Al (Al–O–Al 148°). Through its 4 O, Al2 shares corners with 4 Ca and 4 Al (Al–O–Al 135°). Through its 4 O, Al3 shares edges with 3 Ca, and corners with 1 Ca and 4 Al (Al–O–Al 135 to 148°). Through its 4 O, W shares corners with 8 Ca.", "Another structure of this formula, one from the Materials Project in space group I-43m, lies 17 meV per atom above the crystal.", "No moments survive from a start with parallel spins.", "The band gap is direct, at Γ."]}, "run_times": {"relaxation_and_ground_state": ["The learned potential PET-MAD, first guess at the structure, which DFT may not use (27 atoms): 23 s on 4 vCPUs (Intel Xeon).", "r²SCAN single point, 2 runs (27 atoms, 3×3×3 k-mesh): 19 s and 30 s (spin-polarised) on 4 vCPUs (AMD EPYC).", "r²SCAN single point (27 atoms, 96 k-points): 14 s on 16 vCPUs (AMD EPYC).", "r²SCAN relaxation (27 atoms, 3×3×3 k-mesh, 5 steps): 10 s on 16 vCPUs (AMD EPYC).", "r²SCAN single point with band energies (27 atoms, 3×3×3 k-mesh, bands at 44 k-points): 14 s on 16 vCPUs (AMD EPYC).", "r²SCAN single point with band energies (27 atoms, 3×3×3 k-mesh, bands at 3 k-points): 20 s on 4 vCPUs (AMD EPYC).", "r²SCAN+SOC single point with band energies (27 atoms, 3×3×3 k-mesh, bands at 8 k-points): 25 s on 16 vCPUs (AMD EPYC).", "Together these used 23 vCPU-minutes."]}}